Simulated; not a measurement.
{"formula": "Pd5PtAu2", "space_group": "Pbam", "property": "Bader charges", "method": {"name": "r²SCAN, with Bader's analysis of the density", "program": "our DFT code", "known_error": "In our tests on over 100 crystals, our DFT code's and VASP's mean charges of an element differed by 0.01 e in the median, and by about 0.3 e at most, in perchlorates, where our DFT code's match a calculation with all the electrons."}, "notes": ["A Bader charge is not an oxidation state: in a salt it's usually smaller, and in an alloy it also counts how the atoms share the space.", "Our own script averages the atoms' charges, and gives any maximum of the density on a bond between two like atoms of a non-metal or metalloid to those atoms.", "Electrons between the atoms, as in an electride, count as an atom's unless the density has a maximum there.", "The values leave out spin–orbit coupling."], "structure": {"cell": {"a": 5.586, "b": 11.176, "c": 3.991}, "sites": [["Pd", "2a", 0, 0, 0], ["Pd", "4g", 0.0111, 0.2503, 0], ["Pd", "4h", 0.2402, 0.6232, 0.5], ["Pt", "2c", 0, 0.5, 0], ["Au", "4h", 0.2406, 0.8734, 0.5]], "relaxed_in": "r²SCAN", "starting_structure": "a calculated one from the Alexandria database"}, "values": {"mean_charges_e": {"Pd": 0.08, "Pt": -0.15, "Au": -0.11}, "mean_basin_volumes_Å3": {"Pd": 14.8, "Pt": 16.9, "Au": 16.8}}, "ground_state": {"method": "r²SCAN", "program": "our DFT code", "energy_above_hull_meV_per_atom": 24, "magnetic_order": "none"}, "run_times": {"this_property": ["Our DFT code, r²SCAN single point with Bader charges (16 atoms, 378 k-points): 33 s on 16 vCPUs (Intel Xeon)."]}}